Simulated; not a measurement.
{"formula": "Sr2LaMn2O7", "space_group": "I4/mmm", "property": "magnetocrystalline anisotropy and orbital moments", "method": {"name": "r²SCAN with spin–orbit coupling, by second variation with a local stand-in for r²SCAN's exchange–correlation kernel in the spins' response", "program": "dft", "known_error": "On 20 ferromagnetic metals in our tests, given their measured structures and orders, it had the measured easy direction for 15 and the anisotropy constant within a factor of two for 10, but another order can reverse its sign."}, "notes": ["These values belong to the calculated collinear order, which may well not be the real one, and another order would have others.", "The finest k-mesh has 2,304 points, with 91 empty bands and a smearing of 0.1 eV.", "An element's sites are numbered as they come in the structure.", "The remaining notes are on the crystal's structure and ground state.", "r²SCAN+U can choose the wrong magnetic order, or give one to a crystal that really has none."], "caution": "The crystal's structure or ground state is in some doubt; see the notes after the results.", "values": {"anisotropy_constant_MJ_per_m3": null}, "structure": {"cell": {"a": 3.874, "c": 20.016}, "sites": [["Sr", "4e", 0, 0, 0.1834], ["La", "2a", 0, 0, 0], ["Mn", "4e", 0, 0, 0.402], ["O", "2b", 0, 0, 0.5], ["O", "4e", 0, 0, 0.3068], ["O", "8g", 0, 0.5, 0.0921]], "relaxed_in": "r²SCAN+U (U = 1.7 eV on Mn)", "starting_structure": "a calculated one from the Alexandria database"}, "ground_state": {"method": "r²SCAN+U", "program": "dft", "energy_above_hull_meV_per_atom": 0, "magnetic_order": "ferromagnetic", "kind_of_order_is_decided_in_this_method": false}, "notes_on_the_results": {"notes": ["None of the figures below is given as a value, since it is an oxide or a halide that comes out as a metal, which is often false and then spoils the anisotropy.", "Spin–orbit coupling is added to the collinear state by second variation. In r²SCAN the spin moments within atomic spheres are Mn 2.94, O3 0.03 μB. This calculation leaves out the U, so its moments and gap differ from the ground state's. The net spin moment gives μ₀M = 0.54 T.", "The spins come out lying in the plane at right angles to c. Along c they cost 0.231 meV per magnetic atom more, so K = −0.49 MJ/m³, to within about 0.01 from the k-points and their smearing.", "Orbital moments within atomic spheres, in second variation, with the spins along c and then along a, and positive where parallel to the atom's spin: Mn −0.011 and −0.015 μB.", "The remaining notes are on the crystal's structure and ground state.", "The magnetic order is undecided, since the lowest states are too close to rank with confidence.", "The Mn ions lie on a symmetry axis and, by a rough count from the net moment, may have their d level partly filled, and no run started from a Jahn–Teller distortion that alternates from ion to ion. So r²SCAN+U could have missed a gap that needs such a distortion, or an order of the orbitals or charges.", "The crystal comes out as a metal with its U, which suits insulators: a U favours moments, and an order of charges or orbitals that would open a gap can be missed."]}, "run_times": {"this_property": ["r²SCAN single point with force-theorem magnetic anisotropy, 2 runs (12 atoms, 288 k-points, spin-polarised): 27 s and 60 s (2,304-point k-mesh for the non-self-consistent bands) on 16 vCPUs (AMD EPYC).", "pymatgen, Ewald sums of magnetic dipoles: 1 s on 4 vCPUs (AMD EPYC).", "Together these used 23 vCPU-minutes."]}}